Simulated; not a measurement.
{"formula": "RbAm2Cl8", "space_group": "C2/m", "property": "orbital make-up of the electronic states", "method": {"name": "r²SCAN+rVV10, with Löwdin's projections of the states", "program": "our DFT code", "known_error": "In our tests on 61 crystals, our DFT code and VASP agreed within 0.05 eV on a centre and 1 point on a share nine times in ten, but another choice of orbitals often changes a share by 10 to 60% of itself, and typically moves a centre by 0.1 eV, or by 0.3 for an early metal's d and 0.7 for a metal's p."}, "notes": ["Our DFT code projects the states on free atoms' orbitals, made orthogonal by Löwdin's method, and our own script averages over energy, so counts and shares are approximate.", "A shell's centre is the mean energy of the middle 80% of its filled states, over all its element's atoms, and its marks are the means around their 10% and 90% points. Its count includes its share of the bonds, so a formally empty shell has one too.", "Energies are from the Fermi level, and states are counted down to −12 eV, or −17 for Rb 4p, Am 6d and Cl 3p. A shell may have gaps between its marks, so its centre is a mean and needn't be a level. Weight in a distant band can pull a mark far out, and the centre too.", "In reality the 5f states of Am are much changed by spin–orbit coupling and by correlation, which are left out, so their figures are only a rough guide.", "Densities of states are of both spins, and are converged to about 5%, except beside narrow peaks and in dips. Those at the Fermi level are averaged over about 0.1 eV, so beside a steep edge they take in its tail.", "The empty d shell of Rb isn't projected on, though those of Ca, Sr and Ba are. So the other atoms' figures take in part of that weight, and can read up to about a fifth higher than they would beside one of those three.", "The rest of the states lies in shells that aren't named, such as most elements' outer s, or in no orbital, as between the atoms. Most metals' empty p shells aren't projected on, so their neighbours' counts and shares take in part of that weight.", "The d shell of Am is wide enough to take in part of the neighbours' states, so its weight in the filled states and at the Fermi level can be too high.", "These states are calculated without spin–orbit coupling, which would split Rb 4p.", "The remaining notes are on the crystal's structure and ground state.", "Nearly all the compounds of Am from which the hull is built are copies of like elements' compounds, so a missing competing phase is likelier than usual.", "A partly filled 5f shell has several states in r²SCAN, and a calculation can end in one that is up to 0.1 eV per atom above the lowest, with another gap and another ranking of the magnetic orders. In our tests against measurement, r²SCAN bound trivalent americium too weakly, by about 0.8 eV for each Am atom, and tetravalent by 0.4. So it can make americium divalent where it really isn't.", "r²SCAN+rVV10 can give a metal moments that are too large, or that the real one lacks, and can choose the wrong order."], "caution": "The crystal's structure or ground state is in some doubt; see the notes after the results.", "values": {"filled_shells": {"Rb 4p": {"electrons_per_atom": 6.0, "centre_eV": -8.92, "lower_mark_eV": -9.0, "upper_mark_eV": -8.9}, "Am 6d": {"electrons_per_atom": 1.9, "centre_eV": null, "lower_mark_eV": null, "upper_mark_eV": -1.7}, "Am 5f": {"electrons_per_atom": 6.1, "centre_eV": -0.95, "lower_mark_eV": -2.2, "upper_mark_eV": -0.2}, "Cl 3p": {"electrons_per_atom": 5.3, "centre_eV": -2.06, "lower_mark_eV": -3.5, "upper_mark_eV": -0.7}}, "states_at_the_fermi_level_per_eV_per_atom": 0.62, "mean_states_per_eV_per_atom_in_ranges_from_the_fermi_level": {"−1.5 to 0 eV": 1.5, "−0.3 to 0 eV": 0.89, "0 to 0.3 eV": 0.3, "0 to 1.5 eV": 0.18}, "shares_at_the_fermi_level_percent": {"Am 5f": 63, "Cl 3p": 35, "Am 6d": 1, "the rest": 1}, "states_at_the_fermi_level_per_eV_per_atom_of_its_element": {"Am 6d": 0.019, "Am 5f": 2.14, "Cl 3p": 0.3}}, "structure": {"cell": {"a": 8.438, "b": 12.694, "c": 5.349, "beta": 100.32}, "sites": [["Rb", "2a", 0, 0, 0], ["Am", "4h", 0, 0.3219, 0.5], ["Cl", "4g", 0, 0.2607, 0], ["Cl", "4i", 0.3979, 0, 0.2164], ["Cl", "8j", 0.1917, 0.1368, 0.5774]], "relaxed_in": "r²SCAN+rVV10", "starting_structure": "a guess, made by putting other elements into another crystal's structure, with its cell estimated from like compounds, by learned potentials and a fit to DFT's volumes"}, "ground_state": {"method": "r²SCAN+rVV10", "program": "our DFT code", "energy_above_hull_meV_per_atom": 11, "magnetic_order": "ferromagnetic"}, "notes_on_the_results": {"notes": ["Part of Am 6d lies far down, among the s bands, which pull its lower mark down to −14.3 eV, and can pull its centre too, which comes out at −5.70 eV, so neither is given as a value.", "Within 1.5 eV of the Fermi level the density of states, per eV and atom and averaged over about 0.1 eV, is highest (2.13) at −0.80 eV. Within 1.5 eV of the Fermi level it is lowest (0.000) at the upper end of that range.", "The remaining notes are on the crystal's structure and ground state.", "The ground state's moments on americium are the spins alone, without the orbital moments that spin–orbit coupling brings. The real moments on americium, and their order, may be quite different, or they may vanish.", "r²SCAN puts the filled 5f levels of americium too high and the empty ones too low, which can close a gap, and then makes its magnetic order unreliable. Such salts are usually insulators, so the real crystal may well have a gap.", "Spin–orbit coupling takes the ground state's density of states at the Fermi level from 0.62 to 0.78 per eV per atom. So large a change may come from a sharp peak, and is then unreliable."]}, "run_times": {"this_property": ["Our DFT code, r²SCAN+rVV10 single point with density of states (11 atoms, 175 k-points, 1,300-point k-mesh for the density of states, spin-polarised): 57 s on 16 vCPUs (AMD EPYC)."]}}